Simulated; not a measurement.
{"formula": "Co2Sn3", "space_group": "R-3c", "property": "magnetocrystalline anisotropy and orbital moments", "method": {"name": "r²SCAN with spin–orbit coupling, in the projected form, by second variation, summed by tetrahedra, without the spins' canting", "program": "dft", "known_error": "On 20 ferromagnetic metals in our tests, given their measured structures and orders, it had the measured easy direction for 16 and the anisotropy constant within a factor of two for 10, but another order can reverse its sign. r²SCAN has no unique form for spins that can tilt. On 60 random magnets with small cells, in the DFT code but with smearing, older PAW data and coarser k-meshes, the spin–orbit part in its multicollinear form, which we trust less, differed from the projected form's by a median of 21%, and had the other sign for 6."}, "notes": ["The anisotropy is for 0 K, and includes the dipolar energy. We haven't tested the orbital moments against measurements.", "The remaining notes are on the crystal's structure and ground state.", "r²SCAN puts the magnetic metals Cr, Fe and Co too low in energy beside many of their compounds, so one that has been made can seem unstable, most of all where that element is among its competing phases. r²SCAN puts grey tin, the reference for Sn, about 0.1 eV per atom too far below white tin, the metal (against the real difference in Mehl et al., arXiv:2010.07168). So a metal's formation energy can be about 0.1 eV too high for each Sn atom, as our fit to measured intermetallics also finds, with a wide scatter. That changes its energy above the hull only where elemental Sn is a competing phase.", "r²SCAN can give a metal moments that are too large, or that the real one lacks, and can choose the wrong order."], "caution": "The crystal's structure or ground state is in some doubt; see the notes after the results.", "values": {"anisotropy_constant_MJ_per_m3": -0.67, "anisotropy_energy_meV_per_magnetic_atom": -0.2, "easy_plane_at_right_angles_to": "c", "direction_is_clear_of_the_k_point_error": true, "field_that_turns_it_out_of_the_plane_T": 7.8, "spin_magnetisation_T": 0.22, "orbital_moments_μB": {"spins along c": {"Co": 0.052}, "spins along a": {"Co": 0.061}}}, "structure": {"cell": {"a": 6.174, "c": 17.615}, "sites": [["Co", "12c", 0, 0, 0.1709], ["Sn", "18e", 0.3523, 0, 0.25]], "relaxed_in": "r²SCAN", "starting_structure": "a calculated one from the Open Quantum Materials Database"}, "ground_state": {"method": "r²SCAN", "program": "dft", "energy_above_hull_meV_per_atom": 152, "magnetic_order": "ferromagnetic"}, "notes_on_the_results": {"notes": ["Spin–orbit coupling is added to the collinear state by second variation. In r²SCAN the spin moments within atomic spheres are Co 1.00 μB.", "The spins lie in the plane at right angles to c. Along c they cost 0.203 meV per magnetic atom more, so K = −0.67 MJ/m³, to within about 0.04 from the k-points and how they are summed.", "In meV per magnetic atom, the energy along a less that along c is made of −0.204 from spin–orbit coupling in second variation with smearing, +0.000 from removing the smearing and +0.001 from the dipolar fields between the atoms (without a sample's shape). Half the change in each element's spin–orbit energy is Co −0.080, Sn −0.110. That splits what two elements cause together equally between them, and would add up to the first part if second order were exact.", "Orbital moments are means over a site's atoms, projected on orthogonalised (Löwdin) atomic orbitals, in second variation, and positive where parallel to the atom's spin.", "As a magnet it has no easy axis, and so no magnetic hardness.", "The dipolar part is summed over the spin density of the run without spin–orbit coupling. It leaves out each atom's field on itself, taking an atom to be all the points that lie nearest to it.", "In its projected form, r²SCAN sees the spin density only along the direction that is being tested, so a tilt of the spins away from that direction has no exchange field. Symmetry lets the spins cant when they lie along some of these directions. The projected form leaves out the energy of that canting, which can exceed the whole anisotropy, and reverse its sign.", "The finest k-mesh has 1,728 points. The directions' energies are summed on it by tetrahedra, which have no smearing but converge more slowly with the k-mesh. The density, the spin and orbital moments and the elements' shares have a Gaussian smearing of 0.1 eV. The PAW data and the cutoff, of 561 eV, are the defaults of the DFT code.", "The remaining notes are on the crystal's structure and ground state.", "Another structure of this formula, one from Alexandria in space group C2/c, lies 13 meV per atom below the crystal."]}, "run_times": {"this_property": ["r²SCAN single point (10 atoms, 6×6×6 k-mesh, spin-polarised): 26 s on 4 vCPUs (Intel Xeon).", "NumPy and SciPy, dipolar sum over the spin density: 7 s on 4 vCPUs (Intel Xeon).", "r²SCAN single point with force-theorem magnetic anisotropy, continued from the converged state (10 atoms, 6×6×6 k-mesh, 12×12×12 k-mesh for the non-self-consistent bands, spin-polarised): 3.2 min on 4 vCPUs (Intel Xeon).", "Together these used 15 vCPU-minutes."]}}